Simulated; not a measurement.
{"formula": "Hf(AsO4)F", "space_group": "C2/m", "property": "Seebeck coefficient against doping and temperature", "of": {"carriers": "electrons"}, "method": {"name": "Boltzmann equation at a constant relaxation time, on r²SCAN's bands with spin–orbit coupling", "program": "The DFT code and BoltzTraP2 26.3.1", "known_error": "In our only tests with gaps over 1 eV in r²SCAN, on three oxides and TiCoSb, whose gaps reach 2.2 eV, it fell short of all 14 measured coefficients, typically by a third."}, "notes": ["BoltzTraP2 interpolated the bands from 212 k-points that symmetry leaves distinct, and misses further points near the edges by about 1 meV.", "Each mass is that of one parabolic band with as many electrons and the same conductivity or Seebeck coefficient.", "The values without an axis are for grains of all orientations side by side. In so low a symmetry the axes are the conductivity's principal ones, which are found anew at each doping and temperature.", "While one sign of carrier conducts, the coefficient depends on how the relaxation time changes with energy, and not on its length. The second set of values has scattering in proportion to the density of states, which in doped crystals missed measurements by more, nearly always falling short, and sometimes had the wrong sign.", "The highest power factor is sought among the dopings of 10¹⁷ to 10²¹ per cm³ that give the coefficient the carriers' own sign, and leave the Fermi level within 0.5 eV of the gap.", "Doping only moves the Fermi level in the static crystal's bands, which is crude at 10²¹ per cm³. Phonon drag and polarons are left out, and whether the crystal can be so doped or so heated isn't calculated.", "The remaining notes are on the crystal's structure and ground state.", "The gap in r²SCAN is typically 20 to 30% too narrow, by our tests."], "structure": {"cell": {"a": 8.796, "b": 6.658, "c": 6.416, "beta": 107.49}, "sites": [["Hf", "4i", 0.2153, 0, 0.1179], ["As", "4i", 0.3503, 0, 0.7064], ["O", "4i", 0.2308, 0, 0.4533], ["O", "4i", 0.4565, 0, 0.2644], ["O", "8j", 0.1962, 0.3142, 0.1401], ["F", "4i", 0.0239, 0, 0.8335]], "relaxed_in": "r²SCAN", "starting_structure": "a calculated one from the Alexandria database"}, "values": {"net_doping_per_cm3": [1e+18, 1e+19, 1e+20, 1e+21], "seebeck_coefficient_microvolt_per_K": {"300 K": [-582, -386, -208, -74], "600 K": [-693, -495, -301, -126], "900 K": [-744, -546, -349, -161]}, "seebeck_coefficient_with_scattering_by_density_of_states_microvolt_per_K": {"300 K": [-471, -277, -112, -39], "600 K": [-602, -405, -216, -72], "900 K": [-671, -473, -278, -106]}, "seebeck_coefficient_by_axis_microvolt_per_K": {"best conducting": {"300 K": [-579, -398, -218, -72], "600 K": [-696, -498, -303, -122], "900 K": [-741, -543, -346, -155]}, "second": {"300 K": [-594, -383, -204, -71], "600 K": [-687, -489, -295, -131], "900 K": [-748, -550, -354, -174]}, "third": {"300 K": [-570, -374, -200, -80], "600 K": [-698, -500, -306, -125], "900 K": [-743, -545, -347, -152]}}, "conductivity_over_relaxation_time_1e18_per_ohm_m_s": {"300 K": [0.025, 0.25, 2.3, 17], "600 K": [0.018, 0.18, 1.8, 15], "900 K": [0.015, 0.15, 1.4, 12]}, "conductivity_over_relaxation_time_by_axis_1e18_per_ohm_m_s": {"best conducting": {"300 K": [0.027, 0.26, 2.5, 20], "600 K": [0.021, 0.21, 2.0, 17], "900 K": [0.017, 0.17, 1.6, 14]}, "second": {"300 K": [0.027, 0.26, 2.5, 17], "600 K": [0.019, 0.19, 1.8, 15], "900 K": [0.015, 0.15, 1.5, 13]}, "third": {"300 K": [0.022, 0.21, 1.9, 13], "600 K": [0.016, 0.16, 1.5, 12], "900 K": [0.013, 0.13, 1.2, 10]}}, "fermi_level_above_the_conduction_band_bottom_eV": {"300 K": [-0.1, -0.04, 0.03, 0.14], "600 K": [-0.28, -0.16, -0.04, 0.12], "900 K": [-0.48, -0.31, -0.12, 0.08]}, "conductivity_mass_in_electron_masses": {"300 K": [1.1, 1.1, 1.2, 1.7], "600 K": [1.5, 1.5, 1.6, 1.9], "900 K": [1.9, 1.9, 2.0, 2.3]}, "seebeck_mass_in_electron_masses": {"300 K": [2.0, 2.0, 2.2, 2.5], "600 K": [2.4, 2.4, 2.4, 2.4], "900 K": [2.3, 2.3, 2.3, 2.3]}, "highest_power_factor_over_relaxation_time_1e10_W_per_m_K2_s": {"300 K": 12, "600 K": 25, "900 K": 33}, "doping_at_that_power_factor_per_cm3": {"300 K": 3e+20, "600 K": 6e+20, "900 K": 8e+20}, "seebeck_coefficient_at_that_power_factor_microvolt_per_K": {"300 K": -134, "600 K": -164, "900 K": -179}, "gap_of_these_bands_eV": 5.49}, "ground_state": {"method": "r²SCAN", "program": "dft", "energy_above_hull_meV_per_atom": 0, "magnetic_order": "none"}, "notes_on_the_results": {"notes": ["The bands have a gap of 5.49 eV, against a gap of 5.50 eV without spin–orbit coupling.", "Within 0.3 eV of their bottom, the conduction bands have minima at the zone-boundary point k = (1, 0, 0) (one valley) and at Γ (one valley, 0.01 eV higher). Here k is in the reciprocal axes of the conventional cell. Valleys with a barrier of under 15 meV between them count as one."]}, "run_times": {"this_property": ["r²SCAN+SOC single point with band energies, 3 runs (14 atoms, 48 k-points): from 7 s (bands at 5 k-points) to 1.7 min (bands at 175 k-points) on 16 vCPUs, summing to 2.0 min.", "BoltzTraP2, band interpolation and Boltzmann transport (14 atoms, 15 bands, 212 irreducible k-points): 8 s on 4 vCPUs (AMD EPYC).", "BoltzTraP2, band interpolation and search for valleys (14 atoms, 15 bands, 212 irreducible k-points): 4 s on 4 vCPUs (AMD EPYC).", "Together these used 34 vCPU-minutes."]}}